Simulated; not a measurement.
{"formula": "C18H9F4N3O4", "space_group": "P-1", "property": "Bader charges", "method": {"name": "r²SCAN+rVV10, with Bader's analysis of an all-electron density by linearised augmented plane waves (LAPW), on the structure that was relaxed by PAW", "program": "dft", "known_error": "We give no figure for the error by LAPW, which is used since the crystal has a C–C bond under 1.3 Å. How the electrons of a short C–C bond, triple or double, are divided between its two carbons is sensitive to the method and the basis, so those carbons' own charges are less sure than an element's mean."}, "notes": ["Sites are numbered by element in the order of the structure's list, and are given only where an element's atoms differ by 0.05 e or more.", "A Bader charge is not an oxidation state: in a salt it's usually smaller, and in an alloy it also counts how the atoms share the space.", "Our own script averages the atoms' charges, and gives any maximum of the density on a bond between two like atoms of a non-metal or metalloid to those atoms.", "The remaining notes are on the crystal's structure and ground state.", "In a crystal of molecules, the gap in r²SCAN+rVV10 was typically 35 to 45% narrower than by G₀W₀ in our tests."], "structure": {"cell": {"a": 6.889, "b": 11.461, "c": 11.805, "alpha": 61.27, "beta": 87.05, "gamma": 79.11}, "sites": [["C", "2i", 0.001, 0.3564, 0.4045], ["C", "2i", 0.0355, 0.4137, 0.7702], ["C", "2i", 0.0445, 0.5376, 0.1455], ["C", "2i", 0.0593, 0.506, 0.6408], ["C", "2i", 0.0837, 0.3082, 0.3208], ["C", "2i", 0.0915, 0.2727, 0.8148], ["C", "2i", 0.1027, 0.3997, 0.1907], ["C", "2i", 0.1405, 0.1527, 0.8523], ["C", "2i", 0.1576, 0.1606, 0.3751], ["C", "2i", 0.2826, 0.9845, 0.3261], ["C", "2i", 0.3048, 0.972, 0.2042], ["C", "2i", 0.3895, 0.7949, 0.1538], ["C", "2i", 0.4063, 0.5402, 0.8349], ["C", "2i", 0.414, 0.5494, 0.3288], ["C", "2i", 0.4425, 0.6369, 0.7106], ["C", "2i", 0.45, 0.6468, 0.2045], ["C", "2i", 0.4581, 0.4031, 0.8759], ["C", "2i", 0.4655, 0.4121, 0.3704], ["H", "2i", 0.012, 0.7152, 0.4947], ["H", "2i", 0.0615, 0.6092, 0.0455], ["H", "2i", 0.1243, 0.4673, 0.5774], ["H", "2i", 0.1668, 0.3624, 0.126], ["H", "2i", 0.1638, 0.0077, 0.1491], ["H", "2i", 0.1904, 0.0462, 0.8907], ["H", "2i", 0.1734, 0.9279, 0.3881], ["H", "2i", 0.4142, 0.0278, 0.1417], ["H", "2i", 0.4226, 0.9501, 0.3821], ["O", "2i", 0.1672, 0.0794, 0.4892], ["O", "2i", 0.2142, 0.1268, 0.2822], ["O", "2i", 0.362, 0.8748, 0.0397], ["O", "2i", 0.3688, 0.8292, 0.2474], ["N", "2i", 0.2446, 0.892, 0.7697], ["N", "2i", 0.3167, 0.827, 0.7261], ["N", "2i", 0.3974, 0.7764, 0.6595], ["F", "2i", 0.3204, 0.5856, 0.4118], ["F", "2i", 0.3174, 0.5809, 0.9169], ["F", "2i", 0.4101, 0.3199, 0.9948], ["F", "2i", 0.4234, 0.3246, 0.4891]], "relaxed_in": "r²SCAN+rVV10", "starting_structure": "a measured one from the Crystallography Open Database"}, "values": {"mean_charges_e": {"C": 0.39, "H": 0.08, "O": -1.18, "N": -0.14, "F": -0.67}, "charges_of_unlike_sites_e": {"C1": 0.0, "C2": 0.07, "C3": 0.0, "C4": 0.0, "C5": -0.02, "C6": -0.36, "C7": -0.01, "C8": -0.01, "C9": 1.63, "C10": 0.5, "C11": 0.49, "C12": 1.7, "C13": 0.6, "C14": 0.63, "C15": 0.51, "C16": 0.05, "C17": 0.64, "C18": 0.64, "H1": 0.07, "H2": 0.06, "H3": 0.07, "H4": 0.07, "H5": 0.05, "H6": 0.24, "H7": 0.06, "H8": 0.07, "H9": 0.05, "O1": -1.21, "O2": -1.14, "O3": -1.22, "O4": -1.13, "N1": 0.2, "N2": -0.16, "N3": -0.45}, "mean_basin_volumes_Å3": {"C": 9.3, "H": 6.4, "O": 16.0, "N": 14.3, "F": 14.3}}, "ground_state": {"method": "r²SCAN+rVV10", "program": "dft", "energy_above_hull_meV_per_atom": 429, "magnetic_order": "none"}, "notes_on_the_results": {"notes": ["The DFT code warned that the density is so flat near the carbons of a short C–C bond that a maximum could easily appear or vanish there, and that even a small error or strain could then change such an atom's charge by over 1 e.", "The basins leave out 3% of the cell, where the density is under 0.001 electrons per bohr³.", "The remaining notes are on the crystal's structure and ground state.", "Its volume ends 6% smaller than in the measured structure from which it began. The calculation leaves out thermal and zero-point expansion."]}, "run_times": {"this_property": ["r²SCAN+rVV10 all-electron LAPW single point with Bader charges (76 atoms, 60 k-points): 14 min on 16 vCPUs (Intel Xeon)."]}}